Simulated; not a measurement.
{"formula": "Pa3P4", "space_group": "I-43d", "property": "Bader charges", "method": {"name": "r²SCAN, with Bader's analysis of the density", "program": "our DFT code", "known_error": "In our tests on over 100 crystals, our DFT code's and VASP's mean charges of an element differed by 0.01 e in the median, and by about 0.3 e at most, in perchlorates, where our DFT code's match a calculation with all the electrons."}, "notes": ["A Bader charge is not an oxidation state: in a salt it's usually smaller, and in an alloy it also counts how the atoms share the space.", "Our own script averages the atoms' charges, and gives any maximum of the density on a bond between two like atoms of a non-metal or metalloid to those atoms.", "Electrons between the atoms, as in an electride, count as an atom's unless the density has a maximum there.", "The values leave out spin–orbit coupling.", "The remaining notes are on the crystal's structure and ground state.", "Few compounds of Pa have been made, so a missing competing phase is likelier than usual.", "DFT can miss strong correlation in the 5f bands of protactinium, so the real states at the Fermi level may be quite different."], "values": {"mean_charges_e": {"Pa": 1.83, "P": -1.37}, "mean_basin_volumes_Å3": {"Pa": 19.5, "P": 21.0}}, "structure": {"cell": {"a": 8.293}, "sites": [["Pa", "12a", 0.375, 0, 0.25], ["P", "16c", 0.0788, 0.0788, 0.0788]], "relaxed_in": "r²SCAN", "starting_structure": "a measured one from the Crystallography Open Database"}, "ground_state": {"method": "r²SCAN", "program": "our DFT code", "energy_above_hull_meV_per_atom": 0, "magnetic_order": "none"}, "run_times": {"this_property": ["Our DFT code, r²SCAN single point with Bader charges (14 atoms, 7×7×7 k-mesh): 85 s on 4 vCPUs (Intel Xeon)."]}}